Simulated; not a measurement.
{"formula": "In2S3", "space_group": "C2/m", "property": "relaxed structure and formation energy", "method": {"name": "r²SCAN+rVV10", "program": "dft", "known_error": "On layered crystals in our tests, it missed measured formation enthalpies by 0.08 eV per atom and volumes by 1.9% on average. Its competing phases and elements may have used any of our builds. Put on one zero, their energies agreed within 0.13 meV per atom in nine of ten, but about one magnetic run in fifty ended in another state."}, "notes": ["A learned potential took the relaxation's first steps, and DFT finished it. No distortion of lower symmetry was looked for, except any that an order of spins or orbitals brings, so the crystal may be unstable against one.", "The hull is built from a list of measured and predicted phases of these elements, in the same method. Most of those were relaxed by a learned potential and then loosely by DFT, which in a few left the potential's cell as it was.", "A label such as In1 counts that element's sites, in the structure's order.", "The formation energy is relative to fcc In and orthorhombic S₈."], "caution": "Some of these results are doubtful; see the notes after them.", "values": {"formation_energy_eV_per_atom": -0.641, "energy_above_hull_meV_per_atom": 131, "cohesive_energy_eV_per_atom": 3.55, "band_gap_eV": 1.02, "gap_is_direct": false, "least_direct_gap_eV": 1.14, "density_g_per_cm3": 4.27, "volume_Å3_per_atom": 25.32, "magnetic_order": "none", "dimensions_of_bonding": 2, "is_polar": false, "nearest_neighbours_Å": {"In–S": 2.38}, "neighbours": {"In1": "4 S (2 at 2.38, 1 at 2.51 and 1 at 2.65 Å) [InS₄ tetrahedron, uneven bonds, angles 101 to 116°]", "In2": "5 S (2 at 2.52, 1 at 2.56 and 2 at 2.69 Å) [InS₅ square pyramid]", "S1": "3 In (1 at 2.51 and 2 at 2.52 Å)", "S2": "4 In (1 at 2.56, 1 at 2.65 and 2 at 2.69 Å)", "S3": "2 In at 2.38 Å (106° apart)"}, "shortest_distances_of_other_pairs_Å": {"In–In": 3.71}, "lowest_mixture_of_other_formulas": [{"formula": "In11S16", "space_group": "P-4m2", "share_of_atoms": 0.982, "formation_energy_eV_per_atom": -0.751, "structure_is_from": "the Materials Project"}, {"formula": "S", "share_of_atoms": 0.018}], "energy_above_that_mixture_meV_per_atom": 96}, "measured": ["Measured on In2S3 (beta, tetragonal, I41/amd): band gap 2.0 eV (single crystal, optical absorption).", "Measured on In2S3 (I41/amd): band gap 2.12 eV (powder, optical characterisation).", "Measured on In2S3 (I41/amd): cohesive energy 3.45 eV per atom (heats of formation).", "Measured on In2S3 (β, I41/amd): density 4.61 g/cm³.", "Measured on In2S3 (β, I41/amd): density 4.63 g/cm³ (300 K).", "Measured on In2S3 (I41/amd): formation enthalpy -0.738 eV/atom.", "Measured on In2S3 (SOL-A): formation enthalpy -85 kcal/mol (298 K).", "Measured on In2S3 (I41/amd): formation enthalpy -355.6 kJ/mol (298 K).", "Measured on In2S3 (β, I41/amd): smallest direct gap 2.03 eV (300 K, optical).", "Measured on In2S3 (β, tetragonal, spinel type, I41/amd): smallest direct gap 2.03 eV.", "Measured on In2S3 (R-3c): volume 21.83 Å³/atom (diffraction)."], "structure": {"cell": {"a": 13.054, "b": 3.811, "c": 10.194, "beta": 92.98}, "sites": [["In", "4i", 0.0752, 0, 0.3154], ["In", "4i", 0.342, 0, 0.1084], ["S", "4i", 0.1145, 0, 0.7364], ["S", "4i", 0.1465, 0, 0.077], ["S", "4i", 0.3562, 0, 0.5709]], "relaxed_in": "r²SCAN+rVV10", "before_relaxation": {"source": "a calculated one from the Alexandria database", "space_group": "C2/m", "cell": {"a": 13.474, "b": 3.853, "c": 10.767, "beta": 93.68}, "sites": [["In", "4i", 0.0774, 0, 0.3004], ["In", "4i", 0.3416, 0, 0.1037], ["S", "4i", 0.1093, 0, 0.7495], ["S", "4i", 0.1506, 0, 0.0741], ["S", "4i", 0.3566, 0, 0.5901]]}}, "notes_on_the_results": {"notes": ["Through its 4 S, In1 shares corners with 7 In (In–S–In 106 to 133°). Through its 5 S, In2 shares edges with 4 In, and corners with 5 In (In–S–In 106 to 133°).", "The strongest bonds, judged by their lengths, form layers, and the shortest contact between those is S–S at 3.60 Å.", "The crystal lies 131 meV per atom above another structure of this formula, a measured one (COD 4000813) in space group I4_1/amd. That structure has a formation energy of −0.772 eV per atom and 23.7 Å³ per atom, and is listed with 40 atoms in its primitive cell. On its own mesh of k-points, that structure's gap is 1.5 eV in r²SCAN+rVV10.", "No moments survive from a start with parallel spins.", "The band gap is indirect, from a point near k = (0, 0.31, 0) to Γ. The least direct gap lies at Γ. Here k is in the reciprocal axes of the conventional cell.", "At its size, the gap in r²SCAN+rVV10 is typically 20 to 40% too narrow, by our tests, and can be under half the real one."]}, "run_times": {"relaxation_and_ground_state": ["The learned potential PET-MAD, first guess at the structure, which DFT may not use (10 atoms): 15 s on 4 vCPUs (Intel Xeon).", "r²SCAN+rVV10 single point (10 atoms, 40 k-points, spin-polarised): 13 s on 4 vCPUs (Intel Xeon).", "r²SCAN+rVV10 relaxation, 2 runs (10 atoms): 6 s (160 k-points, 2 steps) and 16 s (40 k-points, 9 steps) on 16 vCPUs (Intel Xeon).", "r²SCAN+rVV10 single point with band energies (10 atoms, 40 k-points, bands at 99 k-points): 7 s on 16 vCPUs (AMD EPYC).", "r²SCAN+rVV10 single point with band energies, 2 runs (10 atoms, 40 k-points): 13 s (bands at 14 k-points) and 18 s (bands at 15 k-points) on 4 vCPUs (Intel Xeon).", "Together these used 12 vCPU-minutes."]}}